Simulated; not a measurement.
{"formula": "Zn3BeTe4", "space_group": "I-42m", "property": "electronic permittivity and Born charges", "method": {"name": "HSE06 perturbation theory, with the ions held, on the structure from r²SCAN+rVV10", "program": "dft", "known_error": "In our tests of HSE06 on 19 crystals without moments, the electronic permittivity was typically 2% from the measured one, and at worst 35% too low."}, "notes": ["The indices and the reflectance, at normal incidence, hold well below the gap and above the vibrations, and the polarisability is by Clausius and Mossotti's relation. A single permittivity is a mean over directions, and the single index and the reflectance follow from the mean electronic permittivity. The principal indices are listed lowest first, and the birefringence is their spread.", "Tensors have x along a and y in the plane of a and b, and a Born tensor is that of the atom at its site's listed position, with a row for each direction of the field. An element's sites are numbered in the structure's order.", "The structure's stability wasn't tested in HSE06.", "The values leave out spin–orbit coupling.", "The remaining notes are on the crystal's structure and ground state.", "The gap in r²SCAN+rVV10 is typically 20 to 30% too narrow, by our tests.", "With spin–orbit coupling a gap in r²SCAN+rVV10 is usually too narrow, so it needn't be nearer the real one than the gap without."], "structure": {"cell": {"a": 5.972, "c": 11.918}, "sites": [["Zn", "2a", 0, 0, 0], ["Zn", "4d", 0, 0.5, 0.25], ["Be", "2b", 0, 0, 0.5], ["Te", "8i", 0.2368, 0.2368, 0.3802]], "relaxed_in": "r²SCAN+rVV10", "starting_structure": "a calculated one from the Alexandria database"}, "values": {"electronic_permittivity": 7.23, "refractive_index": 2.69, "principal_refractive_indices": [2.683, 2.691, 2.691], "birefringence": 0.008, "reflectance_below_the_gap": 0.21, "electronic_polarisability_Å3_per_formula_unit": 34.2, "electronic_permittivity_tensor": [[7.24, 0, 0], [0, 7.24, 0], [0, 0, 7.2]], "born_charges_e": [{"site": "Zn1", "mean": 2.01, "tensor": [[2.1, 0, 0], [0, 2.1, 0], [0, 0, 1.83]]}, {"site": "Zn2", "mean": 1.99, "tensor": [[1.95, -0.08, 0], [0.08, 1.95, 0], [0, 0, 2.07]]}, {"site": "Be", "mean": 1.5, "tensor": [[1.51, 0, 0], [0, 1.51, 0], [0, 0, 1.48]]}, {"site": "Te", "mean": -1.87, "tensor": [[-1.88, -0.04, 0.07], [-0.04, -1.88, 0.07], [0.04, 0.04, -1.86]]}]}, "ground_state": {"method": "r²SCAN+rVV10", "program": "dft", "energy_above_hull_meV_per_atom": 6, "magnetic_order": "none"}, "run_times": {"this_property": ["HSE06 single point (8 atoms, 3×3×3 k-mesh): 16 s on 16 vCPUs (AMD EPYC).", "HSE06 DFPT permittivity and Born charges with their ground state (8 atoms, 3×3×3 k-mesh, 6×6×6 k-mesh for the field's response in a reduced basis, 8×8×8 k-mesh for the sum of the electric susceptibility, 2×2×2 k-mesh for the exact exchange in that response): 6.6 min on 32 vCPUs (AMD EPYC).", "Together these used 3.6 vCPU-hours."]}}